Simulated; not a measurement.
{"material": "amorphous SiO₂/largely crystalline HfO₂ with an oxide layer of 75% Gd and 25% Lu", "family": "dipole layers between amorphous silica and largely crystalline hafnia", "design": {"dopant": "Gd", "codopant": "Lu", "share": 25}, "added_cations_1e14_per_cm2": {"Gd": 5.44, "Lu": 1.81}, "method": "Learned potentials made this structure. NEP89 quenched the two films, and PET-MAD relaxed them, and then, with every mass set to 25 u, melted the middle of the stack at 5000 K, held it at 3200 K for 4.5 ps, cooled it to 1400 K in 9 ps and then to 100 K, and relaxed it. r²SCAN in VASP at 420 eV (PAW, Γ point, dipole correction) then relaxed it for up to 12 steps, towards 0.12 eV/Å. Atoms tagged 0 stayed where the potentials put them, and those tagged 2 moved as one body. A threshold shift is the vacuum step of a blank, which is the same stack with a layer of HfO₂, less this stack's. The learned potential is poor for open 4f shells, so it melted Y in place of Gd, and only the DFT relaxation tells the two apart. There Gd is trivalent, with its 4f electrons held in the core, so their levels are left out of the gap. Our DFT code has no PAW file of Eu, Gd or Yb with 4f in the core, so VASP calculated these cells. The undoped ones are our DFT code's.", "check_against_measurements": "This method missed its check: for six elements, differences between mean shifts were 0.32 V off, where 0.25 was allowed and predicting no change gives 0.44. That supports a large change's direction, and not its size. The other quantities are unchecked. Measured with Gd alone, in other stacks: about −0.35 V from a cap of unknown dose, though +0.11 V without the gate's silicon overlayer (Caraveo-Frescas et al., Applied Physics Letters, 2012). No measured shift was compared for Lu.", "limits": "There is no silicon channel, gate metal or fixed charge, and the layer was put at the interface by hand. The potentials have no explicit long-range electrostatics. PET-MAD's energies favour large dipoles more than r²SCAN's do, so it probably exaggerates differences between layers. The slab's free faces can set its gap. The melt's height is fixed by an assumed volume for each oxide, which the added thickness mostly repeats.", "note": "This is one small glass. Its step scatters from glass to glass by 0.6 to 1.2 V, depending on the layer, so only the mean of many is a prediction. A state's shares are of its weight inside VASP's PAW spheres, and another division would give other shares.", "zero_of_the_shifts": "The blank only adds HfO₂ to HfO₂, which should shift nothing, yet its vacuum step lies 0.26 ± 0.05 V from that of the stack with no layer, for an unknown cause. So the zero of these shifts is unsure by about that much, and those from the blank were mostly more negative than the measured ones.", "threshold_shift_of_all_cells_V": {"mean": -0.464, "standard_error": 0.085, "cells": 128, "mean_from_the_stack_with_no_layer": -0.2}, "r2SCAN": {"vacuum_step_hafnia_less_silica_eV": -2.118, "slab_gap_eV": 3.41, "highest_filled_state_shares": {"O": 0.97, "Si": 0.02, "Hf": 0.0, "Gd": 0.01, "Lu": 0.0}, "lowest_empty_state_shares": {"O": 0.13, "Si": 0.0, "Hf": 0.84, "Gd": 0.01, "Lu": 0.02}, "threshold_shift_V": 0.69, "largest_force_left_eV_per_angstrom": 0.213, "dopants": {"Gd": {"effective_coordination_number": 5.3, "oxygen_bond_angstrom": 2.285, "share_of_its_oxygens_on_Si": 0.44, "share_of_its_oxygens_on_Hf": 0.74}, "Lu": {"effective_coordination_number": 5.64, "oxygen_bond_angstrom": 2.193, "share_of_its_oxygens_on_Si": 0.58, "share_of_its_oxygens_on_Hf": 0.58}}, "Si_O_Si_bridges": 39, "oxygens_on_one_Si": 19, "O_O_bonds": 0}, "structure_from_the_learned_potentials": {"cell_angstrom": [10.5, 10.5, 29.0], "elements": "O Si Si Si O O O Si O O O Si Si O Si O Si Si Si O Si O O Si O O O Si Si O O O O O Si O O Si O O Si O O O O Si O O Si O O O O Si O Si O O O Si Si O O Si O O O O O O O O O O O O O O O Hf O O O Hf O O O Hf O O Hf O Hf O O O O Hf O O O Hf O O Hf O O Hf Hf Hf O O O Hf O Hf O O O O O Hf Hf Hf Hf O O O Hf Hf O O Hf O O O Hf Hf Hf O Hf O O O O O Gd Gd Lu O O O O Gd Lu O O O Gd O O Gd O Gd", "tags": "00111100000110111001000110100110001110100111110011010100111110001101111012212111111212121221211121122221122121122121221212122111122212221121222111111111111111111111", "positions_angstrom": [[3.377, 3.662, 5.867], [4.443, 4.417, 6.851], [6.862, 6.22, 9.018], [5.363, 10.33, 15.719], [8.064, 1.659, 15.949], [7.942, 5.574, 12.531], [4.053, 10.207, 8.316], [3.452, 9.07, 7.313], [10.32, 10.194, 5.681], [0.429, 7.787, 6.964], [9.6, 4.135, 7.179], [5.15, 8.558, 12.098], [4.769, 10.119, 9.775], [0.727, 4.237, 5.224], [6.777, 1.986, 16.824], [5.474, 9.947, 12.833], [0.44, 8.042, 11.417], [1.226, 7.245, 8.312], [0.24, 4.218, 8.297], [2.106, 3.824, 19.652], [5.361, 7.169, 6.796], [0.87, 9.965, 8.136], [9.397, 2.346, 5.19], [7.988, 6.89, 11.679], [0.693, 1.367, 10.021], [4.699, 8.564, 6.409], [9.18, 2.532, 11.419], [9.644, 3.925, 5.592], [10.428, 0.563, 8.811], [4.68, 8.642, 10.568], [8.855, 0.432, 9.414], [4.219, 6.012, 6.728], [7.773, 5.666, 7.823], [6.551, 6.678, 5.804], [1.512, 2.93, 13.775], [4.666, 3.306, 11.026], [10.494, 3.862, 9.831], [0.819, 9.331, 6.636], [6.459, 7.422, 17.632], [2.749, 7.837, 8.151], [1.814, 3.294, 6.07], [7.846, 6.878, 10.094], [1.498, 7.267, 12.441], [6.633, 9.472, 15.241], [6.831, 2.551, 13.218], [2.555, 7.712, 13.63], [6.019, 4.172, 6.458], [0.948, 5.666, 8.409], [7.345, 0.989, 9.878], [6.562, 2.395, 9.362], [9.992, 1.498, 7.558], [9.384, 7.719, 11.91], [1.41, 1.772, 5.66], [5.31, 3.576, 9.606], [2.364, 9.515, 6.185], [7.235, 5.285, 6.314], [6.358, 10.283, 9.445], [3.136, 2.938, 13.981], [0.704, 7.756, 9.842], [0.182, 2.659, 10.889], [8.304, 1.97, 12.669], [4.112, 3.984, 8.376], [5.928, 7.349, 8.323], [10.37, 1.303, 5.976], [6.083, 5.015, 9.707], [1.164, 2.989, 12.182], [1.483, 3.366, 7.668], [9.453, 8.952, 14.651], [4.133, 0.67, 10.762], [7.324, 0.942, 11.538], [4.085, 7.735, 13.013], [8.346, 4.826, 5.197], [8.706, 3.901, 20.103], [3.386, 5.315, 21.992], [10.385, 0.064, 21.989], [8.438, 9.944, 17.978], [6.885, 7.842, 21.802], [4.758, 3.772, 19.33], [4.238, 9.243, 16.136], [3.857, 2.834, 15.923], [2.986, 9.941, 18.948], [0.195, 0.16, 16.691], [0.336, 5.312, 18.46], [10.386, 3.841, 23.378], [1.135, 1.373, 19.971], [8.634, 2.547, 23.75], [8.64, 0.923, 20.165], [1.635, 1.177, 22.272], [0.556, 9.606, 11.87], [5.135, 7.799, 23.758], [3.386, 3.839, 23.375], [5.539, 8.905, 19.684], [5.137, 1.176, 22.272], [7.201, 2.279, 18.348], [3.476, 7.113, 18.028], [2.765, 6.68, 14.88], [3.384, 2.588, 21.789], [9.6, 8.894, 16.67], [4.884, 6.418, 20.17], [1.639, 4.987, 23.809], [3.385, 0.061, 21.986], [8.636, 6.433, 22.289], [1.635, 2.547, 23.743], [5.852, 3.183, 16.221], [9.824, 2.583, 15.771], [8.636, 10.244, 23.806], [10.386, 5.317, 21.997], [10.448, 7.134, 19.383], [10.385, 9.096, 23.385], [0.307, 10.155, 13.732], [5.882, 0.614, 17.122], [5.136, 2.546, 23.744], [10.378, 2.592, 21.791], [7.727, 5.766, 17.09], [5.136, 4.986, 23.808], [10.094, 0.483, 18.861], [10.377, 7.844, 21.803], [8.633, 7.8, 23.764], [0.213, 9.043, 18.917], [6.884, 2.59, 21.79], [6.515, 5.896, 15.508], [8.635, 1.18, 22.275], [6.775, 3.447, 19.866], [5.138, 6.428, 22.286], [6.887, 3.839, 23.377], [0.929, 7.931, 16.65], [6.89, 5.211, 18.79], [4.728, 1.092, 14.913], [6.673, 7.186, 19.583], [3.386, 9.095, 23.381], [6.888, 5.315, 21.994], [1.637, 10.242, 23.803], [0.066, 3.495, 19.614], [5.134, 10.242, 23.804], [1.633, 7.8, 23.756], [8.637, 4.988, 23.81], [3.404, 5.162, 19.06], [3.591, 8.273, 19.724], [6.886, 9.094, 23.384], [1.884, 6.769, 20.115], [1.636, 6.43, 22.286], [6.886, 0.062, 21.989], [3.383, 7.84, 21.801], [8.618, 6.852, 20.171], [3.264, 4.633, 16.985], [10.185, 2.444, 17.935], [3.298, 1.848, 19.417], [2.242, 9.761, 16.899], [6.795, 0.122, 19.254], [2.016, 9.145, 14.249], [6.718, 7.869, 12.247], [0.886, 1.522, 14.406], [9.146, 2.97, 13.88], [4.863, 1.706, 12.442], [7.546, 9.583, 13.403], [5.322, 1.354, 20.183], [3.007, 1.636, 17.154], [9.128, 7.102, 17.512], [4.786, 7.116, 16.167], [0.963, 3.928, 14.99], [8.87, 4.388, 16.114], [7.473, 4.375, 14.169], [9.006, 0.595, 13.306], [1.33, 5.773, 16.356]]}, "structure_after_r2SCAN": {"cell_angstrom": [10.5, 10.5, 29.0], "elements": "O Si Si Si O O O Si O O O Si Si O Si O Si Si Si O Si O O Si O O O Si Si O O O O O Si O O Si O O Si O O O O Si O O Si O O O O Si O Si O O O Si Si O O Si O O O O O O O O O O O O O O O Hf O O O Hf O O O Hf O O Hf O Hf O O O O Hf O O O Hf O O Hf O O Hf Hf Hf O O O Hf O Hf O O O O O Hf Hf Hf Hf O O O Hf Hf O O Hf O O O Hf Hf Hf O Hf O O O O O Gd Gd Lu O O O O Gd Lu O O O Gd O O Gd O Gd", "tags": "00111100000110111001000110100110001110100111110011010100111110001101111012212111111212121221211121122221122121122121221212122111122212221121222111111111111111111111", "positions_angstrom": [[3.377, 3.662, 5.867], [4.443, 4.417, 6.851], [6.858, 6.214, 9.005], [5.389, 10.301, 15.565], [8.012, 1.715, 15.811], [8.15, 5.585, 12.424], [4.053, 10.207, 8.316], [3.452, 9.07, 7.313], [10.32, 10.194, 5.681], [0.429, 7.787, 6.964], [9.6, 4.135, 7.179], [5.126, 8.483, 12.052], [4.762, 10.072, 9.762], [0.727, 4.237, 5.224], [6.717, 1.987, 16.686], [5.479, 9.865, 12.775], [0.395, 8.107, 11.358], [1.226, 7.245, 8.312], [0.24, 4.218, 8.297], [2.026, 3.825, 19.449], [5.361, 7.169, 6.796], [0.87, 9.965, 8.136], [9.397, 2.346, 5.19], [8.01, 6.912, 11.608], [0.693, 1.388, 9.996], [4.699, 8.564, 6.409], [9.134, 2.483, 11.331], [9.644, 3.925, 5.592], [10.428, 0.563, 8.811], [4.664, 8.581, 10.52], [8.856, 0.397, 9.394], [4.219, 6.012, 6.728], [7.773, 5.666, 7.823], [6.551, 6.678, 5.804], [1.49, 2.934, 13.67], [4.629, 3.316, 11.01], [10.429, 3.886, 9.815], [0.819, 9.331, 6.636], [6.453, 7.397, 17.427], [2.749, 7.837, 8.151], [1.814, 3.294, 6.07], [7.863, 6.904, 10.033], [1.407, 7.275, 12.378], [6.732, 9.567, 15.086], [6.828, 2.525, 13.096], [2.494, 7.69, 13.54], [6.019, 4.172, 6.458], [0.948, 5.666, 8.409], [7.347, 0.944, 9.859], [6.542, 2.359, 9.395], [9.992, 1.498, 7.558], [9.306, 7.897, 11.838], [1.41, 1.772, 5.66], [5.3, 3.572, 9.599], [2.364, 9.515, 6.185], [7.235, 5.285, 6.314], [6.35, 10.243, 9.445], [3.116, 2.972, 13.865], [0.657, 7.778, 9.805], [0.14, 2.672, 10.838], [8.301, 1.914, 12.602], [4.112, 3.984, 8.376], [5.928, 7.349, 8.323], [10.37, 1.303, 5.976], [6.102, 5.0, 9.713], [1.124, 3.045, 12.1], [1.483, 3.366, 7.668], [9.436, 8.889, 14.506], [4.077, 0.599, 10.746], [7.363, 0.818, 11.523], [4.04, 7.676, 12.961], [8.346, 4.826, 5.197], [8.643, 3.903, 19.925], [3.322, 5.288, 21.756], [10.321, 0.037, 21.752], [8.374, 9.945, 17.825], [6.821, 7.816, 21.565], [4.707, 3.774, 19.157], [4.286, 9.175, 15.942], [3.809, 2.836, 15.778], [2.914, 9.906, 18.729], [0.089, 0.186, 16.448], [0.213, 5.3, 18.346], [10.322, 3.814, 23.141], [1.067, 1.335, 19.787], [8.57, 2.521, 23.513], [8.584, 0.915, 19.969], [1.571, 1.151, 22.035], [0.584, 9.657, 11.809], [5.071, 7.773, 23.521], [3.322, 3.813, 23.138], [5.484, 8.888, 19.447], [5.073, 1.15, 22.035], [7.145, 2.271, 18.208], [3.429, 7.078, 17.854], [2.646, 6.634, 14.766], [3.32, 2.562, 21.552], [9.516, 8.893, 16.502], [4.829, 6.411, 19.959], [1.575, 4.961, 23.572], [3.321, 0.035, 21.749], [8.571, 6.406, 22.052], [1.571, 2.52, 23.506], [5.778, 3.182, 16.112], [9.817, 2.507, 15.648], [8.572, 10.217, 23.569], [10.322, 5.29, 21.76], [10.38, 7.146, 19.198], [10.32, 9.07, 23.148], [0.291, 10.143, 13.669], [5.844, 0.598, 16.989], [5.072, 2.519, 23.507], [10.314, 2.566, 21.554], [7.71, 5.736, 16.913], [5.072, 4.96, 23.571], [10.031, 0.474, 18.674], [10.312, 7.817, 21.566], [8.569, 7.774, 23.527], [0.13, 9.05, 18.708], [6.82, 2.564, 21.553], [6.508, 5.849, 15.344], [8.571, 1.154, 22.038], [6.724, 3.471, 19.676], [5.074, 6.402, 22.049], [6.823, 3.813, 23.14], [0.851, 7.958, 16.481], [6.838, 5.205, 18.596], [4.689, 1.073, 14.811], [6.611, 7.169, 19.363], [3.322, 9.069, 23.144], [6.824, 5.289, 21.757], [1.573, 10.216, 23.566], [0.0, 3.485, 19.45], [5.07, 10.216, 23.567], [1.569, 7.774, 23.519], [8.573, 4.962, 23.573], [3.351, 5.141, 18.878], [3.543, 8.256, 19.502], [6.822, 9.068, 23.147], [1.816, 6.762, 19.905], [1.572, 6.403, 22.049], [6.822, 0.036, 21.752], [3.319, 7.814, 21.564], [8.552, 6.852, 19.959], [3.217, 4.618, 16.822], [10.133, 2.432, 17.78], [3.235, 1.813, 19.2], [2.224, 9.766, 16.632], [6.744, 0.113, 19.078], [2.02, 9.149, 14.159], [6.672, 7.76, 12.199], [0.926, 1.494, 14.274], [9.164, 2.929, 13.77], [4.818, 1.669, 12.401], [7.578, 9.54, 13.219], [5.257, 1.304, 19.983], [2.896, 1.637, 16.944], [9.107, 7.079, 17.306], [4.703, 7.002, 15.969], [0.908, 3.895, 14.881], [8.905, 4.379, 15.99], [7.507, 4.368, 14.009], [9.019, 0.574, 13.281], [1.159, 5.749, 16.229]]}, "run_times": ["melt and quench of 2 cells with the learned potential PET-MAD, 64 runs (164 atoms): 1,991 to 5,593 s each on 4 vCPUs (AMD EPYC, Intel Xeon).", "r²SCAN relaxation in VASP, 128 runs (164 atoms): 2,190 to 6,919 s each on 16 vCPUs (AMD EPYC, Intel Xeon).", "a step, with no result as it stopped with an error, 8 runs: 3,705 to 4,633 s each on 16 vCPUs (AMD EPYC, Intel Xeon)."]}